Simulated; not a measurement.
{"formula": "RbSbB2O6", "space_group": "Cc", "property": "Pockels effect", "method": {"name": "r²SCAN perturbation theory for χ⁽²⁾, the Raman tensors, the Born charges and the vibrations at Γ, in a clamped cell at 0 K and at low optical frequency", "program": "The DFT code, with our own scripts for combining those by Veithen, Gonze and Ghosez's formula", "known_error": "In our tests on ten bulk crystals with gaps over 1.5 eV in r²SCAN, a main entry was typically 16% from the measured one and 0.6 to 1.3 times it, but three or four times off against films of AlN and GaN, and other entries were rougher."}, "notes": ["r is in Voigt's notation, with x along a, y along b and z normal to both. Symmetry gives the entries that aren't listed, and all change sign in the inverted crystal.", "Each largest value is over all polarisations of the light and directions of the field. The field's sense, which isn't given, is the one that makes r positive, and its parts' signs follow that.", "A field E changes the refractive index n by −n³rE/2.", "The electrons' and the ions' parts are given for the six largest entries only.", "The values leave out spin–orbit coupling.", "The remaining notes are on the crystal's structure and ground state.", "The gap in r²SCAN is typically 20 to 30% too narrow, by our tests."], "caution": "The crystal's structure or ground state is in some doubt; see the notes after the results.", "values": {"largest_r_pm_per_V": 0.8, "largest_n3r_pm_per_V": 3.72, "largest_n3r_over_the_permittivity_along_the_field_pm_per_V": 0.55, "of_the_largest_r": {"light_polarised": "at θ = 76° from z and φ = 180° from x", "field": "at θ = 58° from z and φ = 180° from x", "electrons_part_pm_per_V": 0.27, "ions_part_pm_per_V": 0.53, "clamped_permittivity_along_the_field": 6.75, "vibrations_that_give_most": [{"frequency_cm-1": 298, "part_pm_per_V": 0.51, "kinetic_energy": "69% on O and 25% on Sb"}, {"frequency_cm-1": 225, "part_pm_per_V": -0.23, "kinetic_energy": "75% on O and 19% on Sb"}]}, "r_pm_per_V": {"r11": 0.58, "r23": 0.53, "r13": -0.46, "r31": -0.44, "r42": 0.36, "r51": -0.35, "r62": 0.22, "r33": -0.13, "r21": -0.13, "r53": -0.05}, "electrons_parts_pm_per_V": {"r11": 0.17, "r23": 0.31, "r13": -0.14, "r31": 0.0, "r42": 0.3, "r51": -0.15}, "ions_parts_pm_per_V": {"r11": 0.41, "r23": 0.22, "r13": -0.32, "r31": -0.44, "r42": 0.06, "r51": -0.2}, "refractive_indices_for_light_polarised": {"at θ = 46° from z and φ = 180° from x": 1.646, "along b": 1.714, "at θ = 44° from z and φ = 0° from x": 1.736}}, "structure": {"cell": {"a": 11.761, "b": 7.181, "c": 7.447, "beta": 125.39}, "sites": [["Rb", "4a", 0, 0.0218, 0], ["Sb", "4a", 0.0923, 0.4862, 0.8337], ["B", "4a", 0.2928, 0.1333, 0.0046], ["B", "4a", 0.3253, 0.2067, 0.5923], ["O", "4a", 0.0939, 0.4187, 0.089], ["O", "4a", 0.1935, 0.2568, 0.8624], ["O", "4a", 0.2463, 0.0513, 0.4768], ["O", "4a", 0.2699, 0.3804, 0.5375], ["O", "4a", 0.4272, 0.1828, 0.154], ["O", "4a", 0.4633, 0.1971, 0.764]], "relaxed_in": "r²SCAN", "starting_structure": "a measured one from the Crystallography Open Database"}, "ground_state": {"method": "r²SCAN", "program": "dft", "energy_above_hull_meV_per_atom": 0, "magnetic_order": "none"}, "notes_on_the_results": {"notes": ["The electrons' response keeps r²SCAN's own gap, which is about 3.8 eV on its k-mesh, though a mesh can miss the band edges. The cell is clamped, as above its acoustic resonances, so the part that a piezoelectric strain adds is left out.", "The product n³r is largest for about the same light and field as r.", "The ratio of n³r to the clamped permittivity along the field is largest for about the same light and field as r.", "The remaining notes are on the crystal's structure and ground state.", "Learned potentials relaxed some other structures of this formula and put them higher, and DFT didn't calculate them, so one may still be lower."]}, "run_times": {"this_property": ["r²SCAN DFPT Raman tensors and χ⁽²⁾ with their ground state (20 atoms, 3×3×3 k-mesh, further k-points of its own for the field's response): 2.0 min on 16 vCPUs (AMD EPYC).", "r²SCAN DFPT Γ-point phonons, permittivity and Born charges with their ground state (20 atoms, 45 k-points, further k-points of its own for the field's response): 55 s on 16 vCPUs (AMD EPYC).", "Together these used 47 vCPU-minutes."]}}